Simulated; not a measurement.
{"formula": "DyNbO4", "space_group": "I4_1/a", "property": "point defect", "of": {"defect": "O vacancy"}, "method": {"name": "r²SCAN supercell at one k-point, searched from several starting structures in PBEsol, corrected for its size, and set against HSE06's band edges", "program": "VASP 6.6.1, with our DFT code for the band edges and the permittivity, and pydefect 0.10.1 for the correction", "known_error": "Seven anion vacancies' levels were 0.6 eV from measured ones on average; formation energies were 0.5 eV off for Schottky and Frenkel pairs, nearly all in halides, and a like calculation of neutral oxygen vacancies was 0.8 eV off."}, "notes": ["Charges from +2 to 0 were calculated, in a supercell of 60 atoms whose images lie 9.9 Å apart. There, at one mean-value k-point, away from Γ, VASP relaxed five defect structures with PBEsol, and then, with r²SCAN, the best at each charge that the defect held. A relaxation stops, often at its first step in the second functional, once it is predicted to gain under 4 meV more in the first or 8 meV in the second, and that gain is counted. One that runs out of steps may have up to 50 meV left. The size correction (after Kumagai and Oba) uses a static permittivity of 14 to 21 by axis.", "Aligned by the mean electrostatic potential, HSE06's valence-band top lies 0.70 eV below r²SCAN's, and its conduction-band bottom 0.45 eV above r²SCAN's, whose gap is 4.31 eV with the supercell's settings. The 4f electrons of Dy are held in the core, so any band edge, level or trapping that they would bring is left out. Unless it is said below, a deep level stays put while those edges move, so its depth changes by that edge's shift.", "In such a compound of Nb, HSE06's gap may be too wide as well as too narrow, and the levels' depths err with it. The edges' error also passes into the formation energies of charged states, and of those with a shallow or localised carrier.", "The remaining notes are on the crystal's structure and ground state.", "Dy is calculated as trivalent, with its 4f electrons held in the core, so their moment and levels are left out. Its PAW file is pslibrary's, regenerated with an added f projector that was set by agreement with VASP.", "The gap in r²SCAN is usually too narrow, but the 4f levels that are left out, above all Pr's and Tb's, can really lie inside a wide gap, and make the real one narrower still."], "caution": "Some of these results are doubtful; see the notes after them.", "structure": {"origin_choice": 2, "cell": {"a": 5.191, "c": 10.965}, "sites": [["Dy", "4a", 0, 0.25, 0.125], ["Nb", "4b", 0, 0.25, 0.625], ["O", "16f", 0.1778, 0.0003, 0.2852]], "relaxed_in": "r²SCAN", "starting_structure": "a calculated one from the Materials Project"}, "values": {"host_band_gap_eV": 5.46, "stable_charges": [2, 1, 0], "further_charges_may_be_stable": true, "transition_levels": [{"charges": "+2/+1", "above_valence_band_eV": 3.23, "below_conduction_band_eV": 2.23}, {"charges": "+1/0", "above_valence_band_eV": 4.02, "below_conduction_band_eV": 1.44}], "formation_energy_with_fermi_level_at_valence_band_top_eV": {"+2": -5.52, "+1": -2.29, "0": 1.73}, "formation_energy_with_fermi_level_in_mid_gap_eV": -0.06, "growth_for_these_energies": {"favours_the_defect": "most", "chemical_potentials_from_elements_at_0_K_eV": {"O": -4.44}, "in_equilibrium_with": ["elemental Nb", "solid Dy₁₁Nb₃O₂₄ (structure by analogy)"]}, "opposite_growth": {"chemical_potentials_from_elements_at_0_K_eV": {"O": -1.1}, "in_equilibrium_with": ["O₂ gas at 1000 K and 1 bar"], "adds_to_formation_energy_eV": 3.34}, "unpaired_electrons": {"+2": 0, "+1": 1, "0": 0}, "capture_of_a_carrier": {"charge_before": 1, "captures": "hole", "zero_phonon_line_eV": 3.23, "relaxation_energy_eV": 1.21, "mean_phonon_energy_meV": 51, "huang_rhys_factor": 23.6, "classical_barrier_to_nonradiative_capture_eV": 0.84, "emission_peak_if_radiative_eV": 2.02, "emission_width_at_300_K_eV": 0.67}}, "ground_state": {"method": "r²SCAN", "program": "our DFT code", "energy_above_hull_meV_per_atom": 0, "magnetic_order_without_4f_moments": "none"}, "notes_on_the_results": {"notes": ["At a charge of +2, its nearest Nb (at first 1.87 Å away) moves about 0.35 Å outwards. At a charge of +1, with one unpaired electron and 76% of the atoms' spin on one Nb, its nearest Nb (at first 1.87 Å away) moves by under 0.05 Å on average. At a charge of 0, its nearest Nb (at first 1.87 Å away) moves about 0.1 Å inwards.", "At a charge of +1 the defect can capture a hole from the valence-band top, which frees 3.23 eV. The atoms then move, by 4.6 amu^½ Å in mass-weighted distance, and give 1.21 eV to phonons, so the emission peaks at 2.02 eV. Of that relaxation, 0.36 eV is the correction for the cell's size, mostly for the ions' polarisation beyond it. The motion and its forces are only those within the cell. By the forces that set off that motion, the phonons' mean energy is 51 meV, and so the Huang–Rhys factor is 24. That makes the band 0.59 eV wide at half its height in the cold, and 0.67 eV at 300 K. The two states' parabolas cross 0.84 eV up, which is the classical barrier to capture without light. Any error in HSE06's gap passes into these energies. Stiff modes rule the phonons' mean energy, so the Huang–Rhys factor is a lower bound. The hole is taken from its band's edge, though by this method it first traps itself in this crystal, by 0.39 eV, which would lower the zero-phonon line by as much. In our tests in GaN, this method's emission peaks were 0.15 to 0.9 eV too low.", "No run was made at a negative charge, since the search stops where PBEsol shows no level of the defect's own for more electrons, so such a state isn't ruled out.", "O₂ is taken as no richer than at 1000 K and 1 bar, and all else is at 0 K. With the Fermi level less than 2.76 eV above the valence-band top its energy is below zero, so it would form until it had pushed the Fermi level back.", "Another form of this crystal is 3 meV per atom lower, so this one may be unstable to a distortion that this supercell can't hold."]}, "run_times": {"this_property": ["Our DFT code, r²SCAN single point (12 atoms, 75 k-points): 5 s on 4 vCPUs (Intel Xeon).", "Our DFT code, HSE06 single point with band energies (12 atoms, 32 k-points, bands at 3 k-points): 28 s on 16 vCPUs (AMD EPYC).", "Our DFT code, r²SCAN single point with band energies (12 atoms, 128 k-points, bands at 4 k-points): 5 s on 4 vCPUs (Intel Xeon).", "Our DFT code, r²SCAN DFPT Γ-point phonons, permittivity and Born charges with their ground state (12 atoms, 75 k-points): 5.8 min on 4 vCPUs (Intel Xeon 6975P-C).", "pydefect, finite-size charge corrections, 8 runs: 1 to 3 s each on 4 vCPUs (AMD EPYC), summing to 17 s.", "Its runs, timed or not, include those on the perfect crystal, and any on an element, but not those behind its hull of competing phases."]}}